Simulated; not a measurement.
{"material": "Os(0001) on RuO₂(110) (rutile structure)", "family": "metal films on metallic oxides", "design": {"metal": "Os(0001)", "substrate": "RuO2(110)"}, "interface": "Os(0001) on RuO₂(110) (rutile structure)", "metal_structure": "hcp", "model": "A clean film on a clean face, at 0 K. It is strained to a common cell with at least six of its atoms to a layer, and never to a smaller one or a multiple of that, even where the two lattices match, so it usually meets the face at many different sites. The work of adhesion is the work to part them, or twice the metal's surface energy if that is less. The contact angle follows from it by the Young–Dupré equation.", "method": "r²SCAN+rVV10 with PAW at 450 eV, in the DFT code. The learned potential PET-MAD searched for the face's reconstruction and the film's placing, and DFT relaxed the lowest that it found, with the ceramic's lower half held and the film's outer layers rigid. There is no dipole correction. Each material's crystal and surface energy, and an insulator's band edges, were calculated once beforehand, and aren't among this design's timed runs.", "check_against_measurements": {"summary": "No measurement of wetting was found for these crystals, so the values are unchecked. On insulating oxides and halides, the same method's changes were 0.73 J/m² off, against 0.84 for predicting none.", "properties": {}}, "caution": "Some of these results are doubtful; see the notes after them.", "work_of_adhesion_J_per_m2": 2.51, "work_to_part_J_per_m2": 2.51, "work_to_part_before_sides_relax_J_per_m2": 3.61, "work_to_part_by_PET_MAD_J_per_m2": 1.82, "given_back_as_sides_relax_J_per_m2": {"film": 0.12, "ceramic": 0.99}, "contact_angle_degrees": 108, "metal_surface_energy_J_per_m2": 3.64, "ceramic_surface_energy_mean_of_both_faces_J_per_m2": 1.71, "first_layer_above_highest_ceramic_atom_angstrom": 1.57, "first_layer_to_nearest_ceramic_atom": {"Os–O": {"least_angstrom": 1.9, "mean_angstrom": 2.37, "film_atoms": 12, "film_atoms_near_the_least": 8, "near_means_within_angstrom": 0.35}, "Os–Ru": {"least_angstrom": 2.61, "mean_angstrom": 3.01, "film_atoms": 12, "film_atoms_near_the_least": 7, "near_means_within_angstrom": 0.35}}, "in_the_top_angstrom_of_a_cell_of_the_bare_face": "1 O", "area_angstrom2": 78.4, "film_principal_strains": [0.0454, -0.0316], "angle_as_laid_between_film_shortest_in_plane_bond_and_face_shortest_repeat_degrees": 22.1, "k_mesh": [4, 3, 1], "crystals": ["RuO₂ is indexed in P42/mnm, with a = 4.467 Å, c = 3.104 Å, as DFT relaxed it. It started from the Crystallography Open Database's entry 9007541, which PET-MAD relaxed first."], "structure_relaxed_by_PET_MAD": {"cell_angstrom": [[-6.317, 3.104, 0.0], [-6.317, -9.311, 0.0], [0.0, 0.0, 27.741]], "elements": ["O", "O", "O", "O", "Ru", "Ru", "Ru", "Ru", "Ru", "Ru", "Ru", "Ru", "O", "O", "O", "O", "O", "O", "O", "O", "O", "O", "O", "O", "O", "O", "O", "O", "Ru", "Ru", "Ru", "Ru", "Ru", "Ru", "Ru", "Ru", "O", "O", "O", "O", "O", "O", "O", "O", "O", "O", "O", "O", "O", "O", "O", "O", "Ru", "Ru", "Ru", "Ru", "Ru", "Ru", "Ru", "Ru", "O", "O", "O", "O", "O", "O", "O", "O", "O", "O", "O", "O", "Os", "Os", "Os", "Os", "Os", "Os", "Os", "Os", "Os", "Os", "Os", "Os", "Os", "Os", "Os", "Os", "Os", "Os", "Os", "Os", "Os", "Os", "Os", "Os", "Os", "Os", "Os", "Os", "Os", "Os", "Os", "Os", "Os", "Os", "Os", "Os", "Os", "Os", "Os", "Os", "Os", "Os", "Os", "Os", "Os", "Os", "Os", "Os"], "positions_angstrom": [[-9.477, -6.209, 5.5], [-9.477, -3.105, 5.5], [-3.16, -0.001, 5.5], [-3.16, -3.105, 5.5], [-6.318, -6.209, 6.749], [-6.318, -3.105, 6.749], [-0.001, -0.002, 6.749], [-6.318, -0.002, 6.749], [-9.477, -4.657, 6.582], [-3.16, -4.657, 6.582], [-3.16, 1.551, 6.582], [-3.16, -1.553, 6.582], [-11.432, -4.657, 6.62], [-5.114, -4.657, 6.62], [-5.114, 1.55, 6.62], [-5.114, -1.553, 6.62], [-7.522, -4.658, 6.62], [-7.522, -1.554, 6.62], [-7.522, -7.761, 6.62], [-1.205, -1.554, 6.62], [-9.477, -6.208, 7.896], [-9.477, -3.104, 7.896], [-3.159, -0.001, 7.896], [-3.159, -3.104, 7.896], [-6.317, -6.208, 8.608], [-6.317, -3.104, 8.608], [-0.0, -0.0, 8.608], [-6.317, -0.0, 8.608], [-9.476, -6.208, 9.824], [-9.476, -3.104, 9.824], [-3.159, -0.0, 9.824], [-3.159, -3.104, 9.824], [-6.317, -4.656, 9.824], [-6.317, -1.552, 9.824], [-6.317, -7.76, 9.824], [-6.317, 1.552, 9.824], [-8.246, -4.656, 9.824], [-8.246, -1.552, 9.824], [-8.246, -7.76, 9.824], [-1.929, -1.552, 9.824], [-10.705, -4.656, 9.824], [-4.388, -4.656, 9.824], [-4.388, 1.552, 9.824], [-4.388, -1.552, 9.824], [-6.336, -6.217, 11.069], [-6.3, -3.092, 11.07], [-0.021, 0.024, 11.114], [-6.297, -0.022, 11.121], [-9.483, -6.268, 11.742], [-9.477, -3.102, 11.662], [-3.159, -0.003, 11.806], [-3.153, -3.052, 11.746], [-6.297, -6.147, 13.194], [-6.348, -3.167, 13.212], [0.02, -0.01, 13.175], [-6.349, 0.007, 13.188], [-9.5, -4.648, 12.82], [-3.144, -4.671, 12.832], [-3.202, 1.573, 13.023], [-3.124, -1.577, 13.024], [-11.438, -4.618, 13.043], [-5.066, -4.632, 12.956], [-5.114, 1.544, 12.997], [-5.099, -1.565, 13.568], [-7.58, -4.682, 12.958], [-7.524, -1.594, 13.053], [-7.543, -7.747, 13.548], [-1.214, -1.547, 12.994], [-9.59, -6.03, 14.222], [-9.484, -3.114, 13.986], [-3.164, -0.005, 14.22], [-3.051, -3.286, 14.244], [-14.745, -2.609, 15.873], [-11.042, -5.501, 15.772], [-16.311, -4.941, 15.833], [-13.618, -5.104, 15.699], [-12.619, -7.722, 15.744], [-17.967, -7.293, 15.721], [-15.252, -7.401, 15.812], [-14.232, -9.972, 15.756], [-19.461, -9.569, 15.751], [-16.876, -9.815, 15.864], [-15.797, -12.405, 15.877], [-12.143, -2.784, 15.756], [-9.662, -4.696, 17.921], [-12.287, -4.426, 17.865], [-11.241, -7.003, 17.887], [-14.906, -4.188, 17.905], [-13.849, -6.736, 17.874], [-12.812, -9.35, 17.883], [-16.522, -6.512, 17.893], [-15.434, -9.063, 17.911], [-14.377, -11.628, 17.905], [-18.101, -8.823, 17.902], [-17.033, -11.405, 17.936], [-13.325, -1.833, 17.931], [-14.743, -2.537, 20.085], [-11.058, -5.382, 20.085], [-16.322, -4.865, 20.085], [-13.69, -5.124, 20.085], [-12.637, -7.71, 20.085], [-17.901, -7.193, 20.085], [-15.269, -7.451, 20.085], [-14.216, -10.038, 20.085], [-19.481, -9.521, 20.085], [-16.848, -9.779, 20.085], [-15.796, -12.366, 20.085], [-12.11, -2.796, 20.085], [-9.654, -4.692, 22.241], [-12.286, -4.434, 22.241], [-11.233, -7.02, 22.241], [-14.918, -4.175, 22.241], [-13.865, -6.762, 22.241], [-12.812, -9.348, 22.241], [-16.498, -6.503, 22.241], [-15.445, -9.09, 22.241], [-14.392, -11.676, 22.241], [-18.077, -8.831, 22.241], [-17.024, -11.417, 22.241], [-13.339, -1.847, 22.241]]}, "structure_relaxed_by_DFT": {"cell_angstrom": [[-6.317, 3.104, 0.0], [-6.317, -9.311, 0.0], [0.0, 0.0, 27.741]], "elements": ["O", "O", "O", "O", "Ru", "Ru", "Ru", "Ru", "Ru", "Ru", "Ru", "Ru", "O", "O", "O", "O", "O", "O", "O", "O", "O", "O", "O", "O", "O", "O", "O", "O", "Ru", "Ru", "Ru", "Ru", "Ru", "Ru", "Ru", "Ru", "O", "O", "O", "O", "O", "O", "O", "O", "O", "O", "O", "O", "O", "O", "O", "O", "Ru", "Ru", "Ru", "Ru", "Ru", "Ru", "Ru", "Ru", "O", "O", "O", "O", "O", "O", "O", "O", "O", "O", "O", "O", "Os", "Os", "Os", "Os", "Os", "Os", "Os", "Os", "Os", "Os", "Os", "Os", "Os", "Os", "Os", "Os", "Os", "Os", "Os", "Os", "Os", "Os", "Os", "Os", "Os", "Os", "Os", "Os", "Os", "Os", "Os", "Os", "Os", "Os", "Os", "Os", "Os", "Os", "Os", "Os", "Os", "Os", "Os", "Os", "Os", "Os", "Os", "Os"], "positions_angstrom": [[-9.477, -6.209, 5.5], [-9.477, -3.105, 5.5], [-3.16, -0.001, 5.5], [-3.16, -3.105, 5.5], [-6.318, -6.209, 6.749], [-6.318, -3.105, 6.749], [-0.001, -0.002, 6.749], [-6.318, -0.002, 6.749], [-9.477, -4.657, 6.582], [-3.16, -4.657, 6.582], [-3.16, 1.551, 6.582], [-3.16, -1.553, 6.582], [-11.432, -4.657, 6.62], [-5.114, -4.657, 6.62], [-5.114, 1.55, 6.62], [-5.114, -1.553, 6.62], [-7.522, -4.658, 6.62], [-7.522, -1.554, 6.62], [-7.522, -7.761, 6.62], [-1.205, -1.554, 6.62], [-9.477, -6.208, 7.896], [-9.477, -3.104, 7.896], [-3.159, -0.001, 7.896], [-3.159, -3.104, 7.896], [-6.317, -6.208, 8.608], [-6.317, -3.104, 8.608], [-0.0, -0.0, 8.608], [-6.317, -0.0, 8.608], [-9.476, -6.208, 9.824], [-9.476, -3.104, 9.824], [-3.159, 0.0, 9.824], [-3.159, -3.104, 9.824], [-6.317, -4.656, 9.824], [-6.317, -1.552, 9.824], [-6.317, -7.76, 9.824], [-6.317, 1.552, 9.824], [-8.246, -4.656, 9.824], [-8.246, -1.552, 9.824], [-8.246, -7.76, 9.824], [-1.929, -1.552, 9.824], [-10.705, -4.656, 9.824], [-4.388, -4.656, 9.824], [-4.388, 1.552, 9.824], [-4.388, -1.552, 9.824], [-6.33, -6.217, 11.061], [-6.309, -3.091, 11.066], [-0.013, 0.016, 11.099], [-6.305, -0.017, 11.107], [-9.49, -6.257, 11.719], [-9.471, -3.106, 11.647], [-3.167, -0.004, 11.767], [-3.147, -3.061, 11.721], [-6.318, -6.137, 13.189], [-6.313, -3.181, 13.19], [0.008, -0.013, 13.179], [-6.346, 0.024, 13.211], [-9.512, -4.638, 12.806], [-3.122, -4.682, 12.808], [-3.192, 1.567, 12.957], [-3.14, -1.573, 12.961], [-11.434, -4.625, 13.056], [-5.041, -4.639, 12.907], [-5.096, 1.548, 12.974], [-5.093, -1.551, 13.528], [-7.592, -4.682, 12.928], [-7.519, -1.585, 13.067], [-7.553, -7.746, 13.489], [-1.234, -1.536, 12.96], [-9.559, -6.05, 14.167], [-9.476, -3.109, 13.97], [-3.159, -0.005, 14.19], [-3.076, -3.274, 14.175], [-14.753, -2.592, 15.843], [-11.026, -5.477, 15.758], [-16.311, -4.895, 15.816], [-13.629, -5.114, 15.685], [-12.627, -7.696, 15.698], [-17.966, -7.281, 15.677], [-15.251, -7.381, 15.774], [-14.245, -9.918, 15.727], [-19.479, -9.545, 15.736], [-16.879, -9.802, 15.816], [-15.799, -12.394, 15.87], [-12.13, -2.75, 15.732], [-9.661, -4.691, 17.886], [-12.285, -4.41, 17.823], [-11.248, -6.999, 17.845], [-14.909, -4.173, 17.882], [-13.854, -6.745, 17.83], [-12.819, -9.34, 17.846], [-16.52, -6.501, 17.841], [-15.445, -9.067, 17.874], [-14.378, -11.63, 17.875], [-18.103, -8.826, 17.856], [-17.041, -11.404, 17.898], [-13.328, -1.824, 17.886], [-14.746, -2.541, 20.002], [-11.061, -5.386, 20.002], [-16.326, -4.869, 20.002], [-13.694, -5.128, 20.002], [-12.641, -7.714, 20.002], [-17.905, -7.197, 20.002], [-15.273, -7.456, 20.002], [-14.22, -10.042, 20.002], [-19.484, -9.525, 20.002], [-16.852, -9.783, 20.002], [-15.799, -12.37, 20.002], [-12.114, -2.8, 20.002], [-9.658, -4.696, 22.157], [-12.29, -4.438, 22.157], [-11.237, -7.024, 22.157], [-14.922, -4.179, 22.157], [-13.869, -6.766, 22.157], [-12.816, -9.352, 22.157], [-16.501, -6.507, 22.157], [-15.448, -9.094, 22.157], [-14.396, -11.68, 22.157], [-18.081, -8.835, 22.157], [-17.028, -11.421, 22.157], [-13.343, -1.851, 22.157]]}, "notes_on_the_results": {"known_limit": "There is no Hubbard U, and no spin unless the metal is a magnet, so the oxide's metal ions at the cut face may be poorly described. "}, "run_times": ["search of a film's placings with PET-MAD (120 atoms): 89 s on 16 vCPUs (Intel Xeon).", "r²SCAN+rVV10 relaxation of a slab, 5 runs (48 to 120 atoms): 62 to 560 s each on 16 vCPUs (AMD EPYC, Intel Xeon)."]}